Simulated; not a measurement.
{"property": "migration barrier of a dopant or an impurity", "host": "ZrSiO4", "host_structure": "zircon-type", "guest": "Co", "defect": "interstitial Co", "charge": 3, "unpaired_electrons": 0, "choice_of_charge": "A rough first look in r²SCAN tried the charges +3, +2, +1 and 0. This one was taken as the lowest of those over part of the gap. It needn't be the stable one at a given Fermi level.", "definition": "The highest point of the lowest path that was found on which the guest can travel without end in at least one direction, counted from the defect's lowest form (a form is a relaxed local minimum), at a fixed charge and spin. As for diffusion in equilibrium, the path needn't pass through that form, though a guest that starts there has to get out of it first. The guest may take a host atom's site while that atom stays beside it (within 3.3 Å for the lowest form, unless the path has a lower one, and about 4.7 Å on the way, or 0.3 Å more in the larger cell). It leaves out the energy to form the defect, and any trapping at others.", "method": "Plane-wave PAW DFT in our DFT code, on the host's r²SCAN lattice, with the supercell fixed and all atoms free. Forms were relaxed from many starts and joined by climbing-image elastic bands, in r²SCAN at 420 eV, in 96 sites with one mean-value k-point. The search then went on from its low forms and hops in 324 sites with the Γ point. In all it took 225 relaxations and 139 bands in r²SCAN. r²SCAN's barrier is from single points on the deciding structures, at 520 eV with one mean-value k-point. HSE06's adds to each of those the change from r²SCAN to HSE06 in the 96-site cell, where both relaxed the forms and the bands. HSE06 had no search of its own. The barrier has no spin polarisation. Single points at 420 eV, with the searches' k-points, then tested the lowest form and the highest saddle against r²SCAN's triplet and, if that lay under 2.5 eV above, against a start with opposite spins. Warnings about magnetism can come from those. A charged cell has a uniform background, and no correction, which would nearly cancel in a barrier. There is no zero-point, thermal, spin–orbit or added dispersion term.", "known_errors": "Against measured barriers of interstitials, r²SCAN missed 13 in covalent semiconductors, mostly silicon, by 0.11 eV on average (at worst 0.75 too low); 5 of H, Li and He in TiO₂, SnO₂ and In₂O₃ by 0.42 eV on average (at worst 1.15 too low); and 10 loosely measured ones, most in nitrides, by 0.43 eV on average (at worst 1.15 too low). HSE06 did about as well. None was of a halogen or in HfO₂, ZrO₂ or Al₂O₃, and a measured barrier can include trapping or be along a harder direction. The search can miss a lower form or path. A second one, with other random starts and twice the effort, moved 3 of 97 barriers by over 0.1 eV. VASP, on the same structures, came within 0.02 eV of 18 r²SCAN barriers of closed-shell defects in hosts with a gap, on average, and 0.11 at worst.", "doubts": ["Some of these results are doubtful; see the notes after them."], "migration_barrier_eV": {"r2SCAN": 1.95, "HSE06": 2.0}, "r2SCAN_barrier_is_for_travel": "along [0 0 1]", "directions": {"about": "These are r²SCAN's as relaxed, and those by extent count from form A. Directions and planes are in the conventional cell, and stand for their equivalents, which together may span more dimensions than one path does. All but the lowest had a lighter search, and so are upper bounds.", "r2SCAN_barriers_by_extent_of_travel_eV": {"along [0 0 1]": 1.95, "in all three dimensions": 3.92}}, "path": {"about": "Structures and energies here are r²SCAN's as relaxed, before the final single points, and energies count from form A. A letter stands for all of a form's copies by symmetry, and a hop may be taken either way. Up to five of the lowest forms are listed, with those on the path. Other atoms than those named may lie well off their sites.", "forms": {"A": {"r2SCAN_energy_eV": 0.0, "is": "Co between the sites. Nearest to the guest are 6 O at 1.88 to 1.96 Å."}, "B": {"r2SCAN_energy_eV": 1.08, "is": "Co between the sites. Nearest to the guest are 6 O at 1.82 to 1.99 Å."}, "C": {"r2SCAN_energy_eV": 2.47, "is": "Co between the sites. Nearest to the guest are 6 O at 1.85 to 1.94 Å and 2 Si at 2.14 Å."}}, "hops": [{"hop": 1, "between": ["A", "A"], "largest_moves": "Co by 1.5 Å", "r2SCAN_energies_along_it_eV": [0.0, 1.09, 1.95, 1.49, 0.52, 0.0], "is_the_highest": true, "its_moments_or_occupations_change_on_the_way": true}], "a_sequence_of_hops_that_repeats": [1], "at_the_highest_saddle": "Nearest to the guest are 4 O at 1.84 to 1.88 Å and 2 O at 2.17 to 2.21 Å."}, "other_spins_with_energies_over_this_lowest_form": [{"unpaired_electrons": 4, "lowest_form_eV": {"r2SCAN": 0.88, "HSE06": 0.6}, "top_of_its_path_eV": {"r2SCAN": 1.07, "HSE06": 0.86}}, {"unpaired_electrons": 2, "lowest_form_eV": {"r2SCAN_in_the_smaller_cell": 0.57}, "top_of_its_path_eV": {"r2SCAN_in_the_smaller_cell": 1.23}}], "r2SCAN_as_relaxed_by_sites_in_the_supercell_eV": {"96": 2.06, "324": 1.95, "96, for the larger cell's form and saddle": 2.06}, "structures": {"about": "The cells are the host's r²SCAN ones. The atoms are those within 4.5 Å of the guest, in Å from it, as r²SCAN relaxed them. The saddle needn't lie beside the lowest form.", "space_group": "I4_1/amd (141)", "conventional_cell_ang": [[6.624, 0.0, 0.0], [0.0, 6.624, 0.0], [0.0, 0.0, 5.988]], "supercell_ang": [[-9.935, 9.935, 8.982], [9.935, -9.935, 8.982], [9.935, 9.935, -8.982]], "lowest_form": ["Co 0.00 0.00 0.00", "O -1.83 -0.25 -0.30", "O 1.83 -0.25 0.30", "O 0.33 -1.29 -1.38", "O -0.32 -1.29 1.38", "O -0.39 1.54 1.14", "O 0.39 1.54 -1.14", "Si 1.81 -1.58 -0.72", "Si -1.81 -1.58 0.72", "Zr 1.83 1.93 0.83", "Zr -1.83 1.93 -0.83", "O -1.71 0.59 -2.66", "O 1.71 0.59 2.66", "Si 1.65 1.73 -2.24", "Si -1.65 1.73 2.24", "Zr -1.76 -1.54 -2.30", "Zr 1.76 -1.54 2.30", "O 1.81 -2.73 0.37", "O -1.81 -2.73 -0.37", "O 2.85 1.83 -1.15", "O -2.85 1.83 1.15", "O 1.68 0.52 -3.31", "O -1.68 0.52 3.31", "O 2.85 -1.57 -1.91", "O -2.85 -1.57 1.91", "O 1.61 3.90 0.31", "O -1.61 3.90 -0.31", "O -1.67 3.03 -2.68", "O 1.67 3.03 2.68", "O -0.42 -1.50 -4.09", "O 0.42 -1.50 4.10", "O 3.81 1.83 1.19", "O -3.81 1.83 -1.19", "O -3.77 -1.49 -1.83", "O 3.77 -1.49 1.84", "Si -1.67 1.79 -3.76", "Si 1.67 1.79 3.76", "Zr 1.73 -1.52 -3.86", "Zr -1.73 -1.52 3.86"], "highest_saddle": ["Co 0.00 0.00 0.00", "O 0.70 1.62 0.50", "O -1.63 -0.71 -0.47", "O 1.57 -0.47 -0.93", "O 0.47 -1.55 0.96", "O -0.37 1.35 -1.66", "O -1.36 0.37 1.70", "Si 1.83 -1.82 0.02", "Zr -1.83 1.82 0.02", "Si -1.59 -1.96 -1.54", "Zr 1.91 1.68 -1.51", "Si 1.96 1.58 1.57", "Zr -1.68 -1.91 1.55", "O -0.33 -1.86 -2.54", "O 1.86 0.33 2.58", "O -1.56 -3.09 -0.39", "O 3.09 1.56 0.43", "Si -1.53 1.47 -2.91", "O 1.78 -2.97 -1.08", "Si -1.47 1.53 2.95", "O 2.97 -1.78 1.11", "O -2.79 1.59 -1.89", "O -1.59 2.80 1.93", "O 1.76 0.34 -3.34", "O -0.33 -1.76 3.38", "Zr 1.75 -1.81 -3.06", "Zr 1.81 -1.75 3.09", "O -1.53 3.74 -0.42", "O -3.74 1.54 0.46", "O 1.77 3.67 -1.05", "O -3.67 -1.77 1.08", "O -2.79 -1.88 -2.58", "O 1.88 2.79 2.62", "O -1.53 0.26 -3.98", "O -0.27 1.53 4.01"]}, "notes_on_the_results": {"doubts": ["At the highest saddle the closed shell isn't the lowest electronic state. With opposite spins free to part, and no net moment, a single point is lower in r²SCAN by 0.23 eV; in HSE06, on r²SCAN's structure in the smaller cell, by 0.16 eV; in HSE06, at its own highest saddle in the smaller cell, by 0.14 eV. In r²SCAN a state with two unpaired electrons is 0.14 eV lower than the closed shell. The barrier as calculated is the closed shell's, and so may be too high.", "If the spin changes on the way, to 4 unpaired electrons, the barrier in r²SCAN could be as low as 1.07 eV. The crossing between the spins wasn't calculated.", "If the spin changes on the way, to 4 unpaired electrons, the barrier in HSE06 could be as low as 0.86 eV. The crossing between the spins wasn't calculated.", "If the spin changes on the way, to 2 unpaired electrons, the barrier in r²SCAN in the smaller cell could be as low as 1.23 eV. The crossing between the spins wasn't calculated."]}, "warnings_in_any_run_including_those_set_aside": {"cutoff_below_recommended": "The cutoff of 420 eV is below the recommended 500 eV.", "changed_orbitals": "An atom's p, d or f electrons moved to other orbitals or atoms between two SCF runs.", "neb_electronic_states": "The barrier may be based on energies from two different electronic states.", "neb_end_point": "The first end point is at least 0.033 eV higher than another geometry on the same side of the energy maximum, so the barrier from this end point is underestimated.", "changed_spin": "The magnetic moment of an atom or the cell changed by 0.4 Bohr magnetons between two SCF runs.", "lost_moment": "An atom or the cell lost its initial magnetic moment."}, "run_times": ["a first look at one charge, with several r²SCAN relaxations side by side, in our DFT code (97 atoms): 680 s on 16 vCPUs (AMD EPYC).", "a stretch of the search, which is many r²SCAN relaxations and elastic bands, in our DFT code, 7 runs (97 to 325 atoms): 489 to 6,249 s each on 16 vCPUs (AMD EPYC).", "r²SCAN single point, in our DFT code, 12 runs (97 atoms): 12 to 65 s each on 16 vCPUs (AMD EPYC).", "r²SCAN single point, at the higher cutoff and on the finer mesh, in our DFT code, 4 runs (325 atoms): 128 to 278 s each on 16 vCPUs (AMD EPYC).", "relaxations in r²SCAN and then in HSE06, in our DFT code, 2 runs (97 atoms): 78 to 254 s each on 16 vCPUs (AMD EPYC).", "elastic bands in r²SCAN and then in HSE06, with their ends' relaxations, in our DFT code, 2 runs (97 atoms): 507 to 1,655 s each on 16 vCPUs (AMD EPYC).", "HSE06 single point, in our DFT code, 2 runs (97 atoms): 67 to 125 s each on 16 vCPUs (AMD EPYC).", "r²SCAN single points that test a closed shell against spin-polarised states, in our DFT code (325 atoms): 547 s on 16 vCPUs (AMD EPYC).", "r²SCAN and HSE06 single points that test a closed shell against spin-polarised states, in our DFT code, 2 runs (97 atoms): 410 to 556 s each on 16 vCPUs (AMD EPYC).", "a stretch of the search, which is many r²SCAN relaxations and elastic bands, in our DFT code (325 atoms): 2,995 s on 32 vCPUs (AMD EPYC)."]}